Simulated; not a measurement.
{"material": "amorphous Si₂₃As₁₈Se₄₁Te₁₈", "nominal_atomic_percent": {"As": 18.0, "Se": 41.0, "Si": 23.0, "Te": 18.0}, "how_its_cells_were_made": "A learned potential (a NEP) cooled 6 melts of about 100 atoms (starting temperature 1200 K) at 0.7 K/ps, under 0.3 GPa, and another, PET-MAD, annealed them. VASP, in r²SCAN+rVV10 without spin, then relaxed each glass's atoms and volume at 0 K. The melts were cooled under a load, which was chosen to bring six trial glasses near their measured densities. So fast a quench leaves more disorder than a real glass has, and the composition may really crystallise or unmix.", "cell": "Number 4 of 6. One cell's values scatter about the glass's.", "atoms_in_the_cell": {"As": 18, "Se": 41, "Si": 23, "Te": 18}, "structure": {"method": "A learned potential's quench, last relaxed in r²SCAN+rVV10 by our DFT code.", "cubic_cell_side_angstrom": 14.737, "positions_angstrom": {"As": [[0.88, 14.7, 3.02], [8.23, 2.71, 5.53], [1.02, 3.36, 7.72], [13.01, 1.55, 4.63], [7.32, 8.64, 8.59], [9.97, 0.97, 6.0], [0.25, 3.26, 2.1], [14.31, 5.55, 2.76], [4.06, 8.74, 12.33], [10.97, 6.02, 12.09], [0.67, 2.11, 4.28], [14.66, 11.68, 3.23], [2.45, 4.0, 1.26], [0.43, 3.27, 10.17], [8.76, 13.98, 7.44], [10.18, 5.07, 8.71], [2.22, 4.93, 10.72], [11.51, 4.1, 10.57]], "Se": [[10.81, 0.97, 14.02], [3.89, 1.55, 3.92], [11.51, 12.5, 12.41], [0.44, 11.23, 11.79], [5.71, 4.54, 3.52], [6.79, 1.54, 1.35], [14.31, 14.13, 13.84], [6.88, 3.28, 7.45], [4.76, 13.42, 1.78], [0.44, 7.59, 13.99], [11.94, 7.41, 0.62], [9.33, 8.7, 9.94], [0.74, 13.27, 5.01], [13.5, 4.84, 9.45], [4.0, 3.32, 10.94], [13.17, 10.47, 8.6], [12.1, 9.16, 12.03], [5.36, 0.29, 9.52], [6.82, 11.0, 8.67], [7.13, 7.75, 3.16], [2.01, 0.09, 10.65], [13.38, 10.76, 0.39], [6.43, 9.05, 12.07], [4.54, 11.99, 11.51], [9.09, 9.36, 14.47], [2.89, 1.85, 7.44], [10.43, 13.39, 9.09], [9.29, 10.62, 3.03], [8.52, 8.49, 6.49], [12.86, 0.83, 10.79], [9.63, 12.05, 6.23], [2.38, 4.97, 4.97], [6.06, 10.99, 4.88], [8.33, 13.04, 0.3], [3.29, 12.13, 8.23], [0.24, 7.89, 10.05], [5.89, 10.27, 0.92], [3.38, 7.23, 2.25], [7.79, 14.08, 3.94], [4.85, 7.62, 5.78], [1.66, 9.17, 6.86]], "Si": [[13.6, 12.04, 13.24], [3.73, 13.49, 10.01], [8.25, 3.77, 9.21], [13.85, 6.14, 0.47], [1.56, 6.66, 3.62], [13.85, 9.75, 10.64], [6.96, 14.06, 1.81], [11.4, 3.18, 14.48], [4.69, 10.86, 9.5], [0.96, 8.73, 4.71], [3.47, 1.55, 9.61], [6.89, 8.75, 14.26], [3.57, 3.77, 3.37], [6.71, 8.8, 5.15], [8.12, 11.9, 4.53], [8.09, 10.9, 1.1], [14.41, 8.6, 7.91], [4.6, 0.95, 1.81], [10.83, 0.81, 9.69], [13.2, 8.77, 14.03], [12.33, 14.6, 12.78], [5.15, 6.74, 3.67], [9.27, 6.47, 10.42]], "Te": [[2.36, 5.58, 8.2], [4.04, 6.2, 13.11], [6.3, 6.36, 0.02], [3.0, 1.73, 0.08], [3.84, 8.5, 9.72], [13.68, 14.61, 6.54], [13.02, 14.73, 2.53], [8.71, 1.71, 10.66], [9.46, 5.21, 2.65], [9.47, 4.56, 13.66], [9.81, 4.8, 5.32], [11.64, 2.08, 7.66], [11.21, 3.08, 2.25], [6.96, 5.45, 10.6], [13.63, 4.09, 13.62], [2.12, 10.37, 3.14], [13.35, 9.56, 4.55], [13.2, 7.04, 6.42]]}}, "density": {"method": "The volume that VASP's r²SCAN+rVV10 gave after the learned potential's quench.", "known_error": "It was about 4% under the measured density in 32 chalcogenide glasses and films.", "g_per_cm3": 3.91}, "thermal_conductivity": {"method": "Calculated by the harmonic theory of Allen and Feldman, in r²SCAN+rVV10 without spin, by our plane-wave PAW DFT code. That relaxed the cell's atoms again at its volume, to 0.003 eV/Å, and found its force constants by perturbation theory, at 300 eV and Γ. They were interpolated to 4×4×4 wavevectors, with the long-ranged forces of the Born charges. A mode's diffusivity sums its couplings to the others by the heat flux, and we gave that sum's delta function a Gaussian's standard deviation of 0.44 meV, which is four spacings of the lower half of the modes. The modes have Bose–Einstein statistics, and the structure is frozen at every temperature. Anharmonicity, the long free paths of sound waves, any electrons' heat and a film's interfaces are left out.", "known_error": "It usually reads low, and it failed its check on changes. For about 35 chalcogenide glasses and films at room temperature, it gave a median of about 0.75 of the measured value, and 0.6 to 1.15 for eight in ten. Most bulk selenides read about 0.7, as did Ge₂Sb₂Te₅, the best-measured film, while one laboratory's films and two Te-rich glasses mostly read high. It followed the changes among bulk Ge–Ga–Se glasses, but among like tellurides it did worse than assuming none. Other temperatures are unchecked, and many such glasses soften or crystallise below 600 K.", "at_300_k_w_per_m_k": 0.133, "along_x_y_and_z_at_300_k_w_per_m_k": [0.0858, 0.196, 0.117], "by_temperature_w_per_m_k": {"100 K": 0.115, "150 K": 0.124, "200 K": 0.128, "250 K": 0.131, "300 K": 0.133, "400 K": 0.135, "500 K": 0.136, "600 K": 0.136}}, "dielectric_response": {"method": "Perturbation theory in r²SCAN+rVV10 by our DFT code, on one shifted k-point, with the ions' part from the harmonic modes at Γ. One soft mode can dominate that part in a cell.", "known_error": "These weren't checked against measurements, and defect levels in a quenched cell's gap can inflate them. In 99 chalcogenide cells the electronic constant was a median 6% above that of a method in VASP, and the static one 9%.", "electronic_dielectric_constant": 6.65, "static_dielectric_constant": 8.75, "mean_born_charges_e": {"As": 0.52, "Se": -1.27, "Si": 2.21, "Te": -0.45}}, "run_times": ["r²SCAN+rVV10 relaxation, perturbation theory with a field and Allen–Feldman sums in our DFT code (100 atoms): 1,006 s on 16 vCPUs (AMD EPYC)."]}